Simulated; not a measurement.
{"formula": "PTeCl9", "space_group": "Ima2", "property": "band gap", "method": {"name": "HSE06, without phonons or spin–orbit coupling, but for the values that name the coupling", "program": "dft", "known_error": "In our tests on 150 semiconductors to which it gave 1 to 4 eV, HSE06 missed the measured gap by 0.3 eV on average, and was up to about 1 eV too narrow in ionic ones."}, "notes": ["HSE06's band edges were sought on its k-mesh, at points where the ground state's bands lie at or near their edges, and where its own levels pointed to a narrower gap. So a place that symmetry doesn't fix is usually taken from those bands, and is only rough.", "The change that spin–orbit coupling makes to the gap is from HSE06 made self-consistent with it.", "In our tests on 16 gaps under 4 eV, HSE06 with the coupling was 0.2 eV narrower than measured on average, and it can be 1 eV narrower in an ionic crystal.", "Coordinates of k are in the reciprocal axes of the conventional cell."], "values": {"band_gap_eV": 2.87, "gap_type": "indirect, but nearly direct", "valence_top_at": "near k = (0, 0.56, 0)", "conduction_bottom_at": "zone-boundary point k = (1, 0, 0)", "least_direct_gap_eV": 2.9, "least_direct_gap_at": "near k = (0, 0.61, 0)", "band_gap_with_spin_orbit_eV": 2.76, "gap_type_with_spin_orbit": "direct, or nearly so", "least_direct_gap_with_spin_orbit_eV": 2.76}, "structure": {"cell": {"a": 16.646, "b": 12.184, "c": 11.989}, "sites": [["P", "8c", 0.0094, 0.2237, 0], ["Te", "4b", 0.25, 0.035, 0.2921], ["Te", "4b", 0.25, 0.5984, 0.2144], ["Cl", "4b", 0.25, 0.0987, 0.7195], ["Cl", "4b", 0.25, 0.1252, 0.1121], ["Cl", "4b", 0.25, 0.199, 0.4011], ["Cl", "4b", 0.25, 0.5828, 0.9836], ["Cl", "4b", 0.25, 0.6105, 0.4129], ["Cl", "4b", 0.25, 0.6732, 0.6932], ["Cl", "8c", 0.0525, 0.6304, 0.6006], ["Cl", "8c", 0.0635, 0.6848, 0.9145], ["Cl", "8c", 0.0721, 0.1293, 0.9004], ["Cl", "8c", 0.0822, 0.1836, 0.5855], ["Cl", "8c", 0.098, 0.5884, 0.2159], ["Cl", "8c", 0.0985, 0.0462, 0.2895]], "relaxed_in": "r²SCAN+rVV10", "starting_structure": "a measured one from the Crystallography Open Database"}, "ground_state": {"method": "r²SCAN+rVV10", "program": "dft", "energy_above_hull_meV_per_atom": 0, "band_gap_eV": 2.22, "band_gap_with_spin_orbit_eV": 2.21, "magnetic_order": "none"}, "notes_on_the_results": {"notes": ["At their nearest, the two edges' k-points lie 0.23 Å⁻¹ apart."]}, "run_times": {"this_property": ["HSE06 single point with band energies, 2 runs (44 atoms, 4 k-points): 31 s (bands at 2 k-points) and 60 s (bands at 5 k-points) on 32 vCPUs (AMD EPYC).", "HSE06+SOC single point with band energies (44 atoms, 4 k-points, bands at 2 k-points): 4.7 min on 32 vCPUs (AMD EPYC).", "Together these used 3.3 vCPU-hours."]}}